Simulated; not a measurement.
{"material": "an amorphous solid of 80.0% TeO₂, 15.0% Li₂O, 5.0% TiO₂ by moles", "nominal_atomic_percent": {"Li": 10.0, "O": 61.67, "Te": 26.67, "Ti": 1.67}, "how_its_cells_were_made": "The learned potential PET-MAD-S 1.6 cooled 6 melts of about 100 atoms (starting temperature 3200 to 3600 K) at 88 to 98 K/ps, with its pressure corrected to DFT's, to 45% of their starting temperature, and then to 300 K in a few ps. VASP, in r²SCAN+rVV10 without spin, then relaxed each glass's atoms and volume at 0 K. Springs kept the hot anions from pairing. So fast a quench leaves more disorder than a real glass has, and the composition may really crystallise or unmix.", "cell": "Number 1 of 6. One cell's values scatter about the glass's.", "atoms_in_the_cell": {"Li": 10, "O": 63, "Te": 27, "Ti": 2}, "structure": {"method": "A learned potential's quench, last relaxed in r²SCAN+rVV10 by our DFT code.", "cubic_cell_side_angstrom": 11.451, "positions_angstrom": {"Li": [[9.18, 2.39, 3.53], [3.59, 6.57, 6.29], [2.34, 3.9, 6.58], [5.84, 2.7, 10.18], [3.8, 11.45, 2.09], [2.77, 8.53, 9.76], [10.9, 10.6, 6.62], [9.55, 6.9, 1.49], [8.31, 4.59, 5.33], [7.65, 8.8, 1.02]], "O": [[4.97, 2.06, 6.35], [2.25, 0.65, 3.04], [2.6, 1.53, 9.46], [5.9, 0.99, 11.05], [8.18, 5.42, 7.11], [6.7, 3.56, 5.22], [7.34, 2.45, 2.94], [7.15, 0.03, 8.64], [9.21, 0.47, 3.24], [11.36, 7.49, 1.17], [4.93, 5.37, 3.14], [2.11, 10.24, 9.17], [9.62, 7.38, 8.58], [2.86, 7.84, 8.03], [0.12, 4.42, 2.13], [3.72, 9.38, 2.8], [9.02, 1.34, 7.3], [8.71, 7.71, 11.32], [4.45, 2.73, 3.64], [4.05, 6.0, 0.15], [1.29, 7.76, 10.6], [8.27, 7.98, 2.8], [10.11, 9.88, 1.4], [3.22, 8.35, 5.46], [1.83, 5.76, 6.57], [7.13, 2.85, 8.84], [7.27, 2.91, 0.38], [4.36, 10.26, 0.4], [0.15, 0.74, 8.07], [1.04, 9.54, 6.56], [5.67, 7.79, 4.1], [7.61, 9.45, 4.92], [10.42, 6.62, 3.59], [7.69, 6.22, 4.6], [4.08, 3.49, 10.66], [5.08, 10.56, 5.03], [3.04, 4.01, 1.8], [10.74, 5.61, 10.78], [6.31, 9.34, 7.43], [2.38, 6.89, 3.2], [9.09, 9.93, 7.16], [5.85, 8.05, 1.43], [4.74, 8.15, 10.37], [9.89, 3.88, 4.42], [5.55, 0.76, 2.27], [0.49, 0.76, 11.18], [1.76, 2.79, 4.95], [0.1, 0.47, 4.9], [10.01, 2.61, 0.68], [5.32, 6.65, 6.97], [7.1, 10.03, 11.13], [10.03, 3.03, 8.9], [8.72, 5.1, 1.72], [10.4, 9.43, 4.15], [1.18, 3.43, 10.97], [6.47, 5.4, 10.88], [10.62, 9.46, 10.2], [3.74, 3.76, 8.09], [1.83, 5.44, 9.45], [1.2, 3.19, 8.0], [10.86, 5.25, 7.6], [6.94, 7.22, 9.0], [4.12, 4.63, 5.69]], "Te": [[9.19, 7.9, 4.5], [7.5, 10.76, 6.76], [1.02, 6.52, 8.02], [0.95, 6.04, 0.02], [5.39, 3.81, 6.91], [8.82, 8.7, 9.79], [0.19, 9.19, 0.35], [8.42, 1.55, 9.09], [1.96, 0.93, 4.84], [6.03, 9.69, 3.76], [6.93, 7.47, 7.03], [11.33, 4.92, 3.91], [9.27, 5.44, 8.62], [5.27, 6.33, 9.8], [8.8, 4.15, 0.18], [6.02, 1.95, 4.44], [4.65, 4.3, 0.81], [2.77, 9.52, 7.15], [10.74, 10.96, 3.03], [6.66, 6.5, 3.02], [7.15, 1.2, 1.41], [11.0, 2.44, 7.36], [5.62, 10.73, 10.3], [3.42, 4.39, 3.79], [2.27, 8.59, 3.84], [4.12, 8.39, 0.89], [0.49, 2.36, 0.87]], "Ti": [[2.51, 3.41, 9.36], [1.3, 0.36, 9.51]]}}, "density": {"method": "The volume that VASP's r²SCAN+rVV10 gave after the learned potential's quench.", "known_error": "It was 4% from the measured density (root mean square) in 45 oxide glasses and dense films.", "g_per_cm3": 5.11}, "thermal_conductivity": {"method": "Calculated by the harmonic theory of Allen and Feldman, in r²SCAN+rVV10 without spin, by our plane-wave PAW DFT code. That relaxed the cell's atoms again at its volume, to 0.003 eV/Å, and found its force constants by perturbation theory, at 500 eV and Γ. They were interpolated to 4×4×4 wavevectors, with the long-ranged forces of the Born charges. A mode's diffusivity sums its couplings to the others by the heat flux, and we gave that sum's delta function a Gaussian's standard deviation of 0.95 meV, which is four spacings of the lower half of the modes. The modes have Bose–Einstein statistics, and the structure is frozen at every temperature. Anharmonicity, the long free paths of sound waves, any electrons' heat and a film's interfaces are left out.", "known_error": "It usually reads low, and it failed its check on films. For about 55 bulk oxide glasses at room temperature, it gave a median 0.8 of the measured value, and 0.65 to 1.1 for eight in ten. About a quarter of those were measured as diffusivities, which we multiplied by our own heat capacities. For 19 oxide and nitride films the median was 0.8 too, but that range was 0.5 to 1.6, and it predicted the changes between one laboratory's films no better than assuming none. In–Zn and In–Ga–Zn oxides read 0.45 to 0.75, and no oxide of Hf or Zr could be checked. Other temperatures are nearly unchecked, and the cold values can be much lower still, as Si₃N₄'s was at 100 K.", "at_300_k_w_per_m_k": 0.538, "along_x_y_and_z_at_300_k_w_per_m_k": [0.48, 0.559, 0.574], "by_temperature_w_per_m_k": {"100 K": 0.289, "150 K": 0.387, "200 K": 0.455, "250 K": 0.503, "300 K": 0.538, "400 K": 0.581, "500 K": 0.605, "600 K": 0.619}}, "dielectric_response": {"method": "Perturbation theory in r²SCAN+rVV10 by our DFT code, on a shifted 2×2×2 mesh, with the ions' part from the harmonic modes at Γ. One soft mode can dominate that part in a cell.", "known_error": "These weren't themselves checked against measurements. In 356 oxide cells both constants were a median 2% above those of a method in VASP, whose static constant erred by about 25% against measured oxides. That one was 1.6 to 1.8 times too high for five of nine films with much La or Zr, and only 0.4 to 0.6 of the four highest measured constants, those of Nb₂O₅, SrTa₂O₆, LaLuO₃ and a bismuth borate.", "electronic_dielectric_constant": 4.34, "static_dielectric_constant": 23.1, "mean_born_charges_e": {"Li": 1.18, "O": -2.11, "Te": 4.09, "Ti": 5.21}}, "run_times": ["r²SCAN+rVV10 relaxation, perturbation theory with a field and Allen–Feldman sums in our DFT code (102 atoms): 702 s on 16 vCPUs (AMD EPYC)."]}